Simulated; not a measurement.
{"formula": "Ca(AsF6)(BF4)", "space_group": "Pnma", "property": "band gap", "method": {"name": "HSE06, without phonons or spin–orbit coupling, but for the values that name the coupling", "program": "dft"}, "structure": {"cell": {"a": 9.933, "b": 5.815, "c": 11.166}, "sites": [["Ca", "4c", 0.2323, 0.25, 0.115], ["B", "4c", 0.3612, 0.25, 0.4295], ["As", "4c", 0.4836, 0.25, 0.805], ["F", "4c", 0.0015, 0.25, 0.0704], ["F", "4c", 0.0815, 0.25, 0.8205], ["F", "4c", 0.3161, 0.25, 0.3108], ["F", "4c", 0.386, 0.25, 0.9336], ["F", "8d", 0.0843, 0.0365, 0.6309], ["F", "8d", 0.1207, 0.5385, 0.2438], ["F", "8d", 0.1875, 0.5554, 0.989]], "relaxed_in": "r²SCAN", "starting_structure": "a guess, made by putting other elements into another crystal's structure, and relaxing or resizing it with learned potentials"}, "values": {"band_gap_eV": 7.94, "gap_type": "direct", "valence_top_at": "Γ", "conduction_bottom_at": "Γ", "least_direct_gap_eV": 7.94, "band_gap_with_spin_orbit_eV": 7.94}, "ground_state": {"method": "r²SCAN", "program": "dft", "energy_above_hull_meV_per_atom": 0, "band_gap_eV": 6.32, "magnetic_order": "none"}, "notes_on_the_results": {"notes": ["Spin–orbit coupling doesn't change the gap in r²SCAN on this structure, and so is taken not to change HSE06's."], "on_the_method": {"known_error": "In our tests on 19 halides to which it gave over 6 eV, HSE06 was 2 eV narrower than the measured gap on average."}}, "run_times": {"this_property": ["HSE06 single point with band energies (52 atoms, 8 k-points, bands at 4 k-points): 45 s on 16 vCPUs (AMD EPYC).", "r²SCAN+SOC single point with band energies (52 atoms, 16 k-points, with a search for the band edges over many further k-points): 56 s on 16 vCPUs (AMD EPYC).", "Together these used 27 vCPU-minutes.", "Of these, the runs added for a study of the band edges with spin–orbit coupling (methods run: r²SCAN+SOC) used 15 vCPU-minutes.", "A calculation may also rest on runs that weren't added for it."]}}